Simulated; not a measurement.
{"formula": "YNbO4", "space_group": "I4_1/a", "property": "point defect", "of": {"defect": "Ti on Nb's site"}, "method": {"name": "r²SCAN supercell at one k-point, searched from several starting structures in PBEsol, relaxed in VASP, given its energies by single points in our DFT code, corrected for its size, and set against HSE06's band edges", "program": "VASP 6.6.1 for the supercells' structures, with our DFT code for their energies, our DFT code for the band edges and the permittivity, and pydefect 0.10.1 for the correction", "known_error": "Twenty-four acceptors' levels were 0.26 eV from measured ones on average, and mostly too deep; formation energies were 0.5 eV off for Schottky and Frenkel pairs, nearly all in halides, and a like calculation of neutral oxygen vacancies was 0.8 eV off. All those tests but the oxygen vacancies' had VASP's energies for the supercells, and not our DFT code's. The cells weren't relaxed again in our DFT code, which would usually change the energies only slightly."}, "notes": ["Charges from +3 to −1 were calculated, in a supercell of 60 atoms whose images lie 9.9 Å apart. There, at one mean-value k-point, away from Γ, VASP relaxed 13 defect structures with PBEsol, and then, with r²SCAN, the best at each charge that the defect held. A relaxation stops, often at its first step in the second functional, once it is predicted to gain under 4 meV more in the first or 8 meV in the second, and that gain is counted. One that runs out of steps may have up to 50 meV left. The size correction (after Kumagai and Oba) uses a static permittivity of 14 to 21 by axis.", "Where Ti has a partly filled d or f shell, its levels are less sure, since r²SCAN misplaces such a shell.", "This Ti has no valence electron left to give once the defect's charge is −1, so at +1 the further holes are on the host's atoms, some of which may have formed a new bond. Only the nearest neighbours are listed, so longer bonds may be left out. In such a compound of Nb, HSE06's gap may be too wide as well as too narrow, and the levels' depths err with it. The edges' error also passes into the formation energies of charged states, and of those with a shallow or localised carrier.", "The remaining notes are on the crystal's structure and ground state.", "A measured crystal that otherwise matches it is reported with a distortion to a lower symmetry, which the calculated one lacks.", "In a wide-gap oxide of Ti, V, Nb, Ta, Mo or W, the gap in r²SCAN is typically 0 to 15% below the measured edge of absorption, by our tests."], "caution": "Some of these results are doubtful; see the notes after them.", "structure": {"origin_choice": 2, "cell": {"a": 5.198, "c": 10.983}, "sites": [["Y", "4a", 0, 0.25, 0.125], ["Nb", "4b", 0, 0.25, 0.625], ["O", "16f", 0.1774, 0, 0.2853]], "relaxed_in": "r²SCAN", "starting_structure": "a calculated one from the Materials Project"}, "values": {"host_band_gap_eV": 5.46, "stable_charges": [1, -1], "further_charges_may_be_stable": true, "transition_levels": [{"charges": "+1/-1", "above_valence_band_eV": 1.07, "below_conduction_band_eV": 4.38}], "formation_energy_with_fermi_level_at_valence_band_top_eV": {"+1": null, "-1": 2.69}, "formation_energy_with_fermi_level_in_mid_gap_eV": -0.03, "growth_for_these_energies": {"favours_the_defect": "most", "chemical_potentials_from_elements_at_0_K_eV": {"Ti": -7.79, "Nb": -7.95}, "in_equilibrium_with": ["O₂ gas at 1000 K and 1 bar", "solid Y₂Ti₂O₇ from the Materials Project"]}}, "ground_state": {"method": "r²SCAN", "program": "our DFT code", "energy_above_hull_meV_per_atom": 0, "magnetic_order": "none"}, "notes_on_the_results": {"notes": ["Aligned by the mean electrostatic potential, HSE06's valence-band top lies 0.71 eV below r²SCAN's, and its conduction-band bottom 0.44 eV above r²SCAN's, whose gap is 4.31 eV with the supercell's settings. Unless it is said below, a deep level stays put while those edges move, so its depth changes by that edge's shift.", "The formation energies and levels are from single points in our DFT code with r²SCAN, at the same k-point, on the structures that VASP relaxed: the perfect cell's and the defect's at charges of +3, +2, +1, 0 and −1, and also as the trapped hole distorts it. The elements' energies are our DFT code's too, as the chemical potentials are. The structures, the spins, the orbitals that decide which states count and the relaxation that follows a capture are VASP's. So are r²SCAN's own gap and band edges above.", "The level (+1/−1) takes more than one electron at once, but there the charge 0 lies 0.07 eV higher with its hole self-trapped (and its self-interaction taken out), so near that a negative U isn't shown.", "At a charge of −1, it has 4 O at 1.86 Å, where Nb had 4 O at 1.87 Å. At a charge of +1, it has 5 O at 1.81 to 2.11 Å, where Nb had 4 O at 1.87 Å, and lies 0.5 Å off the site, and one O atom has moved 1.0 Å off its site.", "The following capture's numbers are only for information, and aren't settled, since one of its two states is never stable. At a charge of 0 the defect can capture an electron from the conduction-band bottom, which frees 4.46 eV. The atoms then move, by 3.0 amu^½ Å in mass-weighted distance, and give 1.21 eV to phonons, so the emission peaks at 3.25 eV. Of that relaxation, 0.36 eV is the correction for the cell's size, mostly for the ions' polarisation beyond it. The motion and its forces are only those within the cell. By the forces that set off that motion, the phonons' mean energy is 51 meV, and so the Huang–Rhys factor is 24. That makes the band 0.58 eV wide at half its height in the cold, and 0.67 eV at 300 K. The two states' parabolas cross 2.2 eV up, which is the classical barrier to capture without light. Any error in HSE06's gap passes into these energies. This capture is at the level (0/−1), 1.00 eV above the valence-band top and 4.46 eV below the conduction-band bottom. That isn't among the levels above, since the state at a charge of 0 misses being stable by 0.07 eV where it comes nearest. In that state the hole traps itself. 69% of its orbital is on one O, with 6% on another O nearby. The first O's bond to Ti, of 1.86 Å, lengthens by 0.13 Å, its 2 bonds to Y, of 2.31 to 2.36 Å, lengthen by 0.10 Å, and its bond to Nb, of 2.69 Å, lengthens by 0.27 Å. The O moves 0.20 Å relative to those neighbours.", "With the Fermi level at the valence-band top, the formation energy is 1.69 eV at a charge of 0. By these runs that charge is never stable.", "O₂ is taken as no richer than at 1000 K and 1 bar, and all else is at 0 K. With the Fermi level less than 2.76 eV below the conduction-band bottom its energy is below zero, so it would form until it had pushed the Fermi level back.", "Another form of this crystal is 3 meV per atom lower, so this one may be unstable to a distortion that this supercell can't hold.", "With two or more holes, this defect may have a lower structure than the search found, since two O atoms can then bond, and not every pair was tried. So the values that this is likeliest to change aren't given, and the others are for the structures that were found."]}, "run_times": {"this_property": ["Our DFT code, r²SCAN single point, 8 runs: from 5 s (12 atoms, 75 k-points) to 75 s (60 atoms, 1 k-point, spin-polarised) on 4 vCPUs, summing to 4.0 min.", "Our DFT code, HSE06 single point with band energies (12 atoms, 32 k-points, bands at 3 k-points): 29 s on 16 vCPUs (AMD EPYC).", "Our DFT code, r²SCAN single point with band energies, 2 runs (12 atoms, 128 k-points): 8 s (bands at 4 k-points) and 14 s (bands at 15 k-points) on 4 vCPUs.", "Our DFT code, r²SCAN DFPT Γ-point phonons, permittivity and Born charges with their ground state (12 atoms, 75 k-points, further k-points of its own for the field's response): 14 s on 16 vCPUs (AMD EPYC).", "pydefect, finite-size charge corrections, 20 runs: 2 to 3 s each on 4 vCPUs, summing to 49 s.", "Its runs, timed or not, include those on the perfect crystal, and any on an element, but not those behind its hull of competing phases."]}}